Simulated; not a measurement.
{"formula": "Sn2TeS", "space_group": "Pmc2_1", "property": "relaxed structure and formation energy", "method": {"name": "r²SCAN+rVV10", "program": "our DFT code"}, "notes": ["A learned potential took the relaxation's first steps, and DFT finished it. No distortion of lower symmetry was looked for, except any that an order of spins or orbitals brings, so the crystal may be unstable against one.", "The values with spin–orbit coupling rest on a further run, with no atom moved. All the others leave it out. In our tests on six compounds, our DFT code and VASP differed by 0.01 eV per atom on average in the coupling's effect on the formation energy.", "The hull is built from a list of measured and predicted phases of these elements, in the same method. Most of those were relaxed by a learned potential and then loosely by DFT, which in a few left the potential's cell as it was.", "A label such as Sn1 counts that element's sites, in the structure's order.", "The formation energy is relative to grey Sn, trigonal Te and orthorhombic S₈."], "caution": "Some of these results are doubtful; see the notes after them.", "structure": {"cell": {"a": 4.171, "b": 4.746, "c": 11.67}, "sites": [["Sn", "2a", 0, 0.0867, 0], ["Sn", "2b", 0.5, 0.3111, 0.2374], ["Te", "2a", 0, 0.2542, 0.7498], ["S", "2b", 0.5, 0.252, 0.4581]], "relaxed_in": "r²SCAN+rVV10", "before_relaxation": {"source": "a calculated one from the Open Quantum Materials Database", "space_group": "Pmc2_1", "cell": {"a": 4.233, "b": 4.774, "c": 11.904}, "sites": [["Sn", "2a", 0, 0.0813, 0], ["Sn", "2b", 0.5, 0.3155, 0.2426], ["Te", "2a", 0, 0.2424, 0.7504], ["S", "2b", 0.5, 0.2607, 0.4611]]}}, "values": {"formation_energy_eV_per_atom": -0.36, "energy_above_hull_meV_per_atom": 43, "cohesive_energy_eV_per_atom": 3.49, "band_gap_eV": 0.33, "gap_is_direct": false, "least_direct_gap_eV": 0.74, "density_g_per_cm3": 5.71, "volume_Å3_per_atom": 28.87, "magnetic_order": "none", "formation_energy_with_spin_orbit_eV_per_atom": -0.349, "band_gap_with_spin_orbit_eV": 0.31, "least_direct_gap_with_spin_orbit_eV": 0.7, "dimensions_of_bonding": 3, "is_polar": true, "nearest_neighbours_Å": {"Sn–S": 2.59, "Sn–Te": 2.94}, "neighbours": {"Sn1": "2 S at 2.68 Å (102° apart) and 2 Te at 3.03 and 3.33 Å [SnS₂Te₂, all to one side, with angles of 82, 89, 102 and 166°]", "Sn2": "1 S at 2.59 Å and 4 Te (2 at 2.94 and 2 at 3.40 Å)", "Te": "6 Sn at 2.94 to 3.40 Å", "S": "3 Sn (1 at 2.59 and 2 at 2.68 Å)"}, "shortest_distances_of_other_pairs_Å": {"Sn–Sn": 3.63}, "lowest_mixture_of_other_formulas": [{"formula": "SnS", "space_group": "Pnma", "share_of_atoms": 0.5, "formation_energy_eV_per_atom": -0.522, "structure_is_from": "the Materials Project"}, {"formula": "SnTe", "space_group": "Fm-3m", "share_of_atoms": 0.5, "formation_energy_eV_per_atom": -0.283, "structure_is_from": "the Materials Project"}], "energy_above_that_mixture_meV_per_atom": 43}, "notes_on_the_results": {"notes": ["With a gap as narrow as this crystal's, r²SCAN+rVV10 can put the wrong valley lowest, as it does in Ge.", "Through its 2 Te and 2 S, Sn1 shares edges with 2 Sn, and corners with 10 Sn (Sn–Te/S–Sn 65 to 136°). Through its 4 Te and 1 S, Sn2 shares edges with 6 Sn, and corners with 10 Sn (Sn–Te–Sn 65 to 171°).", "Another structure of this formula, one from Alexandria in space group R-3m, lies 28 meV per atom above the crystal.", "No moments survive from a start with parallel spins.", "The band gap is indirect, from the zone-boundary point k = (0, 0.5, 0) to the zone-boundary point k = (0.5, 0, 0). The least direct gap lies at the zone-boundary point k = (0, 0.5, 0). Here k is in the reciprocal axes of the conventional cell.", "In r²SCAN+rVV10, a gap as narrow as this crystal's is often half the real one, or less."], "on_the_method": {"known_error": "On compounds with a large volume per atom in our tests, it missed measured formation enthalpies by 0.06 eV per atom and volumes by 1.7% on average. Its competing phases and elements may have used any of our builds. Put on one zero, their energies agreed within 0.13 meV per atom in nine of ten, but about one magnetic run in fifty ended in another state."}}, "run_times": {"relaxation_and_ground_state": ["The learned potential PET-MAD, first guess at the structure, which DFT may not use (8 atoms): 14 s on 4 vCPUs (AMD EPYC).", "Our DFT code, r²SCAN+rVV10 single point, 2 runs (8 atoms): 19 s (60 k-points) and 24 s (40 k-points, spin-polarised) on 4 vCPUs (Intel Xeon).", "Our DFT code, r²SCAN+rVV10 relaxation, 2 runs (8 atoms): 11 s (80 k-points, 9 steps) and 29 s (168 k-points, 8 steps) on 16 vCPUs.", "Our DFT code, r²SCAN+rVV10 single point with band energies (8 atoms, 100 k-points, bands at 125 k-points): 18 s on 16 vCPUs (AMD EPYC).", "Our DFT code, r²SCAN+rVV10 single point with band energies (8 atoms, 100 k-points, bands at 18 k-points): 25 s on 4 vCPUs (Intel Xeon).", "Our DFT code, r²SCAN+rVV10+SOC single point with band energies (8 atoms, 60 k-points, bands at 12 k-points): 8 s on 16 vCPUs (AMD EPYC).", "Together these used 23 vCPU-minutes."]}}